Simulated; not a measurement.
{"formula": "Y6As2Te3S", "space_group": "C2/m", "property": "relaxed structure and formation energy", "method": {"name": "r²SCAN+rVV10", "program": "dft"}, "notes": ["A learned potential took the relaxation's first steps, and DFT finished it. No distortion of lower symmetry was looked for, except any that an order of spins or orbitals brings, so the crystal may be unstable against one.", "The values with spin–orbit coupling rest on a further run, with no atom moved. All the others leave it out.", "The hull is built from a list of measured and predicted phases of these elements, in the same method. Most of those were relaxed by a learned potential and then loosely by DFT, which in a few left the potential's cell as it was.", "In our tests the cohesive energies of 22 transition metals missed by 0.4 eV per atom on average, and a compound carries its elements' errors in proportion.", "The states at the Fermi level are averaged over about 0.1 eV.", "A label such as Y1 counts that element's sites, in the structure's order.", "Our list of phases has no other structure of this formula, so none was compared."], "structure": {"cell": {"a": 18.434, "b": 4.147, "c": 8.47, "beta": 105.25}, "sites": [["Y", "4i", 0.1549, 0, 0.5973], ["Y", "4i", 0.1731, 0, 0.0642], ["Y", "4i", 0.4935, 0, 0.2776], ["As", "4i", 0.3335, 0, 0.1683], ["Te", "2a", 0, 0, 0], ["Te", "4i", 0.3322, 0, 0.6659], ["S", "2c", 0, 0, 0.5]], "relaxed_in": "r²SCAN+rVV10", "before_relaxation": {"source": "a calculated one from the Alexandria database", "space_group": "C2/m", "cell": {"a": 18.559, "b": 4.168, "c": 8.532, "beta": 105.42}, "sites": [["Y", "4i", 0.1548, 0, 0.5972], ["Y", "4i", 0.1734, 0, 0.0639], ["Y", "4i", 0.4937, 0, 0.2783], ["As", "4i", 0.3339, 0, 0.1686], ["Te", "2a", 0, 0, 0], ["Te", "4i", 0.332, 0, 0.6661], ["S", "2c", 0, 0, 0.5]]}}, "values": {"formation_energy_eV_per_atom": -1.827, "energy_above_hull_meV_per_atom": 25, "cohesive_energy_eV_per_atom": 5.39, "band_gap_eV": 0.0, "states_at_fermi_level_per_eV_per_atom": 0.33, "unenhanced_sommerfeld_coefficient_mJ_per_K2_per_mol_of_atoms": 0.77, "density_g_per_cm3": 5.84, "volume_Å3_per_atom": 26.03, "magnetic_order": "none", "formation_energy_with_spin_orbit_eV_per_atom": -1.823, "band_gap_with_spin_orbit_eV": 0.0, "states_at_fermi_level_with_spin_orbit_per_eV_per_atom": 0.33, "dimensions_of_bonding": 3, "is_polar": false, "nearest_neighbours_Å": {"Y–S": 2.76, "Y–As": 2.84, "Y–Te": 3.09}, "neighbours": {"Y1": "1 S at 2.76 Å, 2 As at 2.84 Å and 3 Te (2 at 3.10 and 1 at 3.16 Å) [YSAs₂Te₃ octahedron, angles 82 to 95°]", "Y2": "3 As (2 at 2.84 and 1 at 2.86 Å) and 3 Te (1 at 3.09 and 2 at 3.11 Å) [YAs₃Te₃ octahedron, angles 84 to 94°]", "Y3": "2 S at 2.78 Å, 1 As at 2.85 Å and 3 Te (1 at 3.12 and 2 at 3.16 Å) [YS₂AsTe₃ octahedron, angles 82 to 96°]", "As": "6 Y (4 at 2.84, 1 at 2.85 and 1 at 2.86 Å)", "Te1 and Te2": "6 Y at 3.09 to 3.16 Å", "S": "6 Y (2 at 2.76 and 4 at 2.78 Å)"}, "shortest_distances_of_other_pairs_Å": {"Y–Y": 3.71}, "lowest_mixture_of_other_formulas": [{"formula": "Y2AsTe", "space_group": "P6_3/mmc", "share_of_atoms": 0.667, "formation_energy_eV_per_atom": -1.787, "structure_is_by_analogy": true}, {"formula": "Y2TeS", "space_group": "P6_3/mmc", "share_of_atoms": 0.333, "formation_energy_eV_per_atom": -1.982, "structure_is_by_analogy": true}], "energy_above_that_mixture_meV_per_atom": 25}, "notes_on_the_results": {"notes": ["Through its 2 As, 3 Te and 1 S, Y1 shares edges with 12 Y, and corners with 6 Y (Y–S/As/Te–Y 177 to 180°). Through its 3 As and 3 Te, Y2 shares edges with 12 Y, and corners with 6 Y (Y–As/Te–Y 177 to 180°). Through its 1 As, 3 Te and 2 S, Y3 shares edges with 12 Y, and corners with 6 Y (Y–S/As/Te–Y 178 to 180°).", "The formation energy is relative to hcp Y (ferromagnetic in r²SCAN+rVV10, unlike the real metal; the moments lower that metal by about 40 meV per Y atom), grey As, trigonal Te and orthorhombic S₈.", "No lower state came from starting with parallel spins."], "on_the_method": {"known_error": "On compounds with a large volume per atom in our tests, it missed measured formation enthalpies by 0.06 eV per atom and volumes by 1.7% on average. Its competing phases and elements may have used any of our builds. Put on one zero, their energies agreed within 0.13 meV per atom in nine of ten, but about one magnetic run in fifty ended in another state."}}, "run_times": {"relaxation_and_ground_state": ["The learned potential PET-MAD, first guess at the structure, which DFT may not use (12 atoms): 13 s on 4 vCPUs (Intel Xeon).", "r²SCAN+rVV10 single point (12 atoms, 36 k-points, spin-polarised): 20 s on 4 vCPUs (AMD EPYC).", "r²SCAN+rVV10 single point, 4 runs (12 atoms): from 8 s (120 k-points, light settings) to 16 s (288 k-points) on 16 vCPUs (AMD EPYC), summing to 46 s.", "r²SCAN+rVV10 relaxation (12 atoms, 135 k-points, 5 steps): 16 s on 16 vCPUs (AMD EPYC).", "r²SCAN+rVV10 single point with band energies (12 atoms, 160 k-points, bands at 225 k-points): 17 s on 16 vCPUs (AMD EPYC).", "r²SCAN+rVV10 single point with density of states (12 atoms, 80 k-points, 640-point k-mesh for the density of states): 21 s on 16 vCPUs (AMD EPYC).", "r²SCAN+rVV10+SOC single point with density of states (12 atoms, 80 k-points, 640-point k-mesh for the density of states): 63 s on 16 vCPUs (AMD EPYC).", "Together these used 46 vCPU-minutes."]}}